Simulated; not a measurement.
{"formula": "Y3S2", "space_group": "R-3c", "property": "plasma frequency and Fermi velocity", "method": {"name": "r²SCAN", "program": "The DFT code and BoltzTraP2 26.3.1", "known_error": "In our tests on 28 metals, its plasma frequencies missed the measured ones by 13% in the median and were mostly too high, most of all in the magnets Fe and FeSn, at 1.7 and 2.6 times the measured."}, "notes": ["BoltzTraP2 interpolated the bands from 288 irreducible k-points. The sums over the Fermi surface are at 300 K, without spin–orbit coupling. The plasma frequency is Drude's, unscreened. All electrons are taken to have one mean free path λ, which isn't calculated. Correlations that make electrons heavier are left out.", "These are the figures of the magnetic order that is given, and can change much with that order."], "caution": "The crystal's structure or ground state is in some doubt; see the notes after the results.", "values": {"plasma_frequency_eV": 1.37, "rms_fermi_velocity_1e5_m_per_s": 1.83, "resistivity_times_mean_free_path_1e-16_ohm_m2": 53.7, "lowest_plasma_frequency_eV": 1.05, "highest_plasma_frequency_eV": 1.5, "resistivity_times_mean_free_path_along_best_axis_1e-16_ohm_m2": 47.6, "resistivity_times_mean_free_path_along_worst_axis_1e-16_ohm_m2": 72.3}, "structure": {"cell": {"a": 6.672, "c": 19.169}, "sites": [["Y", "18e", 0.3305, 0, 0.25], ["S", "12c", 0, 0, 0.1634]], "relaxed_in": "r²SCAN", "starting_structure": "a calculated one from the Alexandria database"}, "ground_state": {"method": "r²SCAN", "program": "dft", "energy_above_hull_meV_per_atom": 69, "magnetic_order": "antiferromagnetic"}, "notes_on_the_results": {"notes": ["The plasma frequency is 1.50 eV in the ab plane and 1.05 along c, with a root mean square of 1.37. On their own k-mesh, these sums have 0.53 states per eV and atom at the Fermi level.", "The resistivity times λ is 47.6 × 10⁻¹⁶ Ω m² in the ab plane and 72.3 along c, with a harmonic mean of 53.7.", "The remaining notes are on the crystal's structure and ground state.", "The crystal lies 69 meV per atom above another structure of this formula, one from Alexandria in space group R-3m.", "Only some starts reach its moments, and DFT often gives such a metal moments that the real one lacks, so this one's may not be real."]}, "run_times": {"this_property": ["r²SCAN single point with band energies, 5 runs (10 atoms, 432 k-points, spin-polarised): from 31 s (bands at 320 k-points) to 52 s (bands at 94 k-points) on 16 vCPUs, summing to 3.4 min.", "BoltzTraP2, band interpolation and Boltzmann transport, 3 runs (10 atoms): from 3 s (12 bands, 44 irreducible k-points) to 5 s (14 bands, 288 irreducible k-points) on 4 vCPUs (AMD EPYC), summing to 11 s.", "Together these used 56 vCPU-minutes."]}}